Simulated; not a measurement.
{"material": "amorphous Al₅₁Ti₂₉La₂₀ oxide", "family": "amorphous high-κ oxides", "design": {"base": "Al", "second": "Ti", "second_percent": 29, "third": "La", "third_percent": 20, "fourth": null, "fourth_percent": 0, "nitrogen": 0}, "nominal_atomic_percent": {"Al": 19.28, "La": 7.56, "O": 62.19, "Ti": 10.96}, "method": "One cell of this glass, which learned potentials quenched from the melt and DFT then relaxed. One cell's values scatter about the glass's. Springs kept the hot anions from pairing. So fast a quench leaves more disorder than a real glass has, and the composition may really crystallise or unmix. VASP then calculated the cells in r²SCAN+rVV10 at one k-point, without spin. A cell counts as relaxed if no force is over 0.15 eV/Å. A learned potential proposes how the ions follow a strain or a field, and directions in which it slides are pinned. That can leave one cell's modulus a fifth too high. The moduli are Voigt's averages, an upper bound. Neighbours are counted within 1.32 times the cation's usual distance to its three nearest anions, and their means are over the cations. The mean bond length averages each kind of bond's median. The formation energy is from the elements' crystals and molecules, whose runs had their own cutoff and k-meshes, with no correction. The electrons' responses are plain r²SCAN's. The spectrum is of independent electrons on a finer mesh, with the empty bands raised by HSE06's shift. Tauc's line is fitted where α is 30,000 to 200,000 per cm, and no gap is given where it ends well below the cells' lowest transitions. The index is at 633 nm, from ε∞ in a finite field, with that spectrum's dispersion.", "check_against_measurements": {"summary": "Against measurements on dense films and bulk glasses of oxides and oxynitrides, this method's mean error, and its root-mean-square error in a change, were: density 1% low and 5% (45 cases); Young's modulus 18% low and 21% (29 cases); index 1% high and 3% (34 cases); dielectric constant κ 3% low and 37% (76 cases); Tauc gap 13% low and 23% (31 cases, and 1 with no value). Over amorphous materials of all sorts, they were 1% high and 2% for 50 bond lengths, and 1% high and 13% for 53 coordination numbers. No formation energy or thermal conductivity was compared.", "properties": {"density": {"bar": "met", "least_change_taken_as_resolved": "12%"}, "Young's modulus": {"bar": "missed, with an error in a change of 21% (23% among films), against a bar of 11% and 64% for predicting no change", "least_change_taken_as_resolved": "26%"}, "refractive index": {"bar": "missed, with an error in a change of 4.1% among films, against a bar of 3.5% and 19% for predicting no change", "least_change_taken_as_resolved": "7%"}, "dielectric constant κ": {"bar": "missed, with an error in a change of 37% (45% among films), against a bar of 15% and 90% for predicting no change", "least_change_taken_as_resolved": "57%"}, "Tauc gap": {"bar": "missed, with an error in a change of 23%, against a bar of 9% and 39% for predicting no change", "least_change_taken_as_resolved": "26%"}, "mean bond length": {"bar": "missed, with an error in a change of 2.7% among films, against a bar of 2% and 22% for predicting no change", "least_change_taken_as_resolved": "4%"}, "mean coordination number": {"bar": "missed, with an error in a change of 13% (15% among films), against a bar of 10% and 69% for predicting no change", "least_change_taken_as_resolved": "17%"}}}, "atoms_in_the_cell": {"Al": 20, "La": 8, "O": 64, "Ti": 11}, "density_g_per_cm3": 4.129, "youngs_modulus_gpa": 117.313, "mean_coordination": 5.41, "mean_bond_length_angstrom": 2.041, "formation_energy_ev_per_atom": -3.399, "static_dielectric_constant": 14.63, "refractive_index": 1.935, "tauc_gap_ev": 4.706, "bulk_modulus_gpa": 85.969, "shear_modulus_gpa": 46.093, "electronic_dielectric_constant": 3.627, "hse06_gap_between_levels_at_gamma_ev": 4.553, "failures": [], "structure_from_the_learned_potential": {"cubic_cell_side_angstrom": 10.89, "positions_angstrom": {"Al": [[8.248, 6.153, 7.384], [1.649, 7.0, 6.229], [10.558, 0.727, 6.572], [4.92, 3.883, 9.911], [0.658, 6.481, 9.192], [10.751, 6.1, 3.72], [7.193, 0.717, 5.606], [0.29, 9.099, 8.016], [8.85, 7.745, 1.709], [5.501, 2.318, 7.342], [1.474, 1.246, 4.585], [9.51, 10.386, 1.199], [9.785, 4.129, 9.354], [0.73, 9.077, 0.014], [6.84, 2.482, 3.129], [1.302, 3.757, 5.462], [3.809, 3.211, 3.744], [5.905, 4.386, 5.43], [3.353, 6.122, 4.195], [7.412, 5.737, 10.373]], "La": [[3.921, 7.207, 9.414], [9.007, 3.477, 5.832], [1.85, 3.924, 0.916], [5.947, 7.783, 5.723], [5.383, 6.374, 1.909], [7.674, 1.872, 10.443], [9.579, 8.946, 4.986], [8.115, 9.035, 8.796]], "O": [[3.573, 0.324, 0.402], [6.784, 2.731, 6.026], [9.983, 8.612, 0.616], [4.089, 3.053, 0.302], [8.327, 4.274, 10.312], [9.883, 10.051, 7.328], [5.909, 8.841, 7.836], [4.481, 6.297, 7.347], [8.299, 7.739, 6.598], [3.977, 10.055, 6.323], [9.43, 4.876, 7.752], [3.409, 7.261, 2.792], [6.609, 0.928, 3.904], [4.597, 3.733, 6.499], [3.569, 1.906, 2.634], [6.195, 0.624, 7.104], [0.819, 1.125, 7.951], [8.429, 3.153, 3.511], [9.336, 7.047, 3.233], [7.664, 6.752, 0.907], [8.913, 1.046, 5.91], [7.605, 6.697, 8.935], [2.332, 5.348, 5.534], [3.195, 5.931, 0.547], [0.274, 7.105, 5.128], [9.118, 10.856, 10.278], [10.647, 9.893, 2.948], [2.488, 10.61, 3.851], [5.568, 3.498, 3.863], [1.509, 2.111, 10.111], [7.321, 9.811, 5.001], [0.773, 9.987, 9.412], [1.522, 8.692, 6.891], [3.178, 4.679, 3.08], [9.787, 2.337, 9.261], [10.874, 4.47, 4.413], [5.682, 5.362, 10.479], [3.872, 1.494, 7.967], [8.961, 1.124, 1.771], [1.504, 7.525, 10.383], [6.104, 10.689, 9.725], [2.578, 2.619, 4.863], [0.36, 0.078, 0.693], [6.368, 2.415, 1.443], [3.009, 7.729, 5.191], [3.433, 4.198, 8.987], [8.181, 9.404, 2.137], [5.079, 5.876, 4.605], [1.868, 6.302, 7.89], [3.803, 9.564, 9.266], [7.23, 5.367, 6.126], [10.466, 3.436, 1.326], [0.727, 1.53, 2.994], [5.709, 10.717, 1.617], [0.887, 6.157, 2.251], [0.312, 4.963, 9.945], [0.227, 2.241, 5.604], [1.883, 9.045, 1.405], [10.373, 7.65, 8.589], [0.853, 10.726, 5.548], [5.896, 8.389, 3.336], [4.972, 8.181, 0.389], [6.022, 2.922, 8.94], [1.735, 3.594, 7.23]], "Ti": [[9.943, 2.416, 2.586], [1.267, 10.555, 2.375], [2.268, 2.272, 8.388], [3.352, 4.909, 7.278], [6.663, 9.969, 3.079], [4.593, 1.569, 1.279], [2.18, 7.137, 1.482], [0.072, 0.927, 9.773], [2.543, 9.542, 5.471], [4.852, 9.966, 0.025], [4.923, 10.345, 8.017]]}}, "structure_relaxed_by_dft": {"cubic_cell_side_angstrom": 10.878, "positions_angstrom": {"Al": [[8.237, 6.146, 7.376], [1.677, 7.009, 6.22], [10.557, 0.73, 6.55], [4.902, 3.865, 9.904], [0.656, 6.463, 9.172], [10.749, 6.117, 3.723], [7.172, 0.732, 5.603], [0.313, 9.093, 7.992], [8.836, 7.732, 1.71], [5.49, 2.3, 7.338], [1.483, 1.25, 4.557], [9.513, 10.37, 1.209], [9.774, 4.115, 9.345], [0.725, 9.048, 0.001], [6.832, 2.483, 3.118], [1.298, 3.762, 5.462], [3.822, 3.222, 3.754], [5.9, 4.38, 5.431], [3.357, 6.123, 4.191], [7.397, 5.726, 10.367]], "La": [[3.926, 7.207, 9.393], [8.996, 3.47, 5.821], [1.838, 3.915, 0.904], [5.906, 7.8, 5.724], [5.366, 6.344, 1.915], [7.655, 1.849, 10.429], [9.554, 8.96, 4.953], [8.116, 9.028, 8.757]], "O": [[3.485, 0.264, 0.541], [6.766, 2.696, 6.011], [9.972, 8.593, 0.618], [4.063, 3.006, 0.285], [8.312, 4.261, 10.297], [9.894, 10.038, 7.301], [5.862, 8.814, 7.877], [4.474, 6.271, 7.335], [8.275, 7.731, 6.58], [4.009, 10.039, 6.296], [9.431, 4.873, 7.743], [3.397, 7.262, 2.791], [6.596, 0.932, 3.894], [4.589, 3.715, 6.493], [3.601, 1.903, 2.665], [6.194, 0.606, 7.117], [0.816, 1.135, 7.934], [8.422, 3.147, 3.497], [9.331, 7.054, 3.242], [7.646, 6.73, 0.923], [8.901, 1.043, 5.912], [7.611, 6.694, 8.934], [2.338, 5.353, 5.527], [3.191, 5.906, 0.538], [0.323, 7.161, 5.092], [9.095, 10.818, 10.262], [10.666, 9.934, 2.926], [2.504, 10.613, 3.827], [5.578, 3.513, 3.856], [1.503, 2.099, 10.102], [7.296, 9.813, 5.003], [0.782, 9.975, 9.396], [1.577, 8.698, 6.895], [3.185, 4.682, 3.076], [9.775, 2.326, 9.259], [10.855, 4.507, 4.457], [5.665, 5.346, 10.471], [3.86, 1.479, 7.962], [8.952, 1.124, 1.752], [1.505, 7.504, 10.362], [6.016, 10.737, 9.732], [2.577, 2.63, 4.858], [0.356, 0.076, 0.675], [6.353, 2.42, 1.438], [3.048, 7.725, 5.191], [3.411, 4.161, 8.978], [8.192, 9.395, 2.157], [5.079, 5.864, 4.605], [1.869, 6.291, 7.873], [3.756, 9.567, 9.284], [7.224, 5.34, 6.136], [10.446, 3.461, 1.341], [0.76, 1.56, 2.952], [5.733, 10.714, 1.589], [0.881, 6.133, 2.244], [0.326, 4.94, 9.929], [0.222, 2.237, 5.566], [1.858, 9.015, 1.404], [10.379, 7.646, 8.563], [0.871, 10.72, 5.531], [5.895, 8.38, 3.319], [4.959, 8.173, 0.391], [6.004, 2.912, 8.932], [1.717, 3.594, 7.224]], "Ti": [[9.933, 2.406, 2.579], [1.315, 10.568, 2.33], [2.266, 2.282, 8.391], [3.338, 4.889, 7.273], [6.655, 9.964, 3.071], [4.582, 1.551, 1.291], [2.176, 7.115, 1.477], [0.07, 0.912, 9.75], [2.561, 9.538, 5.452], [4.79, 9.953, 0.045], [4.899, 10.342, 8.043]]}}, "run_times": ["melt and quench on the learned potential PET-MAD-S 1.6 (with VASP's single points, to correct its pressure), 6 runs (98 to 103 atoms): 4,591 to 7,649 s each on 4 vCPUs (AMD EPYC).", "r²SCAN+rVV10 relaxation in VASP, 6 runs (98 to 103 atoms): 318 to 1,140 s each on 16 vCPUs (AMD EPYC, Intel Xeon).", "r²SCAN response to a field in VASP, 4 runs (98 to 103 atoms): 959 to 2,683 s each on 16 vCPUs (AMD EPYC, Intel Xeon).", "r²SCAN+rVV10 force constants in VASP, 4 runs (98 to 103 atoms): 591 to 858 s each on 16 vCPUs (AMD EPYC, Intel Xeon).", "r²SCAN+rVV10 elastic constants in VASP, with no result: 1,912 s on 16 vCPUs (AMD EPYC).", "HSE06 levels in VASP, 4 runs (98 to 103 atoms): 217 to 337 s each on 16 vCPUs (AMD EPYC, Intel Xeon).", "r²SCAN optical spectrum in VASP, 4 runs (98 to 103 atoms): 845 to 1,872 s each on 16 vCPUs (AMD EPYC).", "r²SCAN+rVV10 elastic constants in VASP, 5 runs (98 to 103 atoms): 849 to 2,222 s each on 16 vCPUs (AMD EPYC, Intel Xeon)."]}